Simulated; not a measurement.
{"reaction": "Mo(OH)5 → Mo(OH)4 + OH", "what": "Loss of OH from pentahydroxomolybdenum as a radical, in the gas", "ligands": {"OH": "hydroxo"}, "about": "Each species is calculated as one uncharged molecule in vacuum, in its lowest form found, whatever its form in a real solid, liquid or vapour. Molecules are chosen to fill series, and some have never been made.", "series": ["Loss of OH from M(OH)5 as a radical, in the gas", "Loss of X from Mo(OH)4X as a radical, in the gas", "Loss of X from MoX5 as a radical, in the gas", "Loss of OH from Mo(OH)4Z as a radical, in the gas", "Loss of OH from Mo(OH)Z4 as a radical, in the gas", "Loss of OH from Mo(OH)ₙF₅₋ₙ as a radical, in the gas", "Loss of OH from Mo(OH)ₙCl₅₋ₙ as a radical, in the gas", "Loss of OH from Mo(OH)ₙ as a radical, in the gas"], "method": {"program": "The DFT code, in Gaussian basis sets, with all electrons and scalar relativity (X2C).", "structures": "Shapes, conformers and spins were searched with the learned potential OrbMol-v2. The lowest few of each spin were then relaxed in PBE0-D3(BJ), which also gave the harmonic vibrations. That used x2c-TZVPPall on C and H, and the energies' basis on other atoms.", "energies": "Single points on those structures, each with a search for lower electronic states, in x2c-TZVPPall (quadruple zeta from K on) with added diffuse functions, and with no counterpoise correction. Open shells are unrestricted, and so is a singlet where that lowers it. Each species has the spin that is lowest in ωB97M-V, which is the main method. ωB97M(2) is a double hybrid. Its second-order term can fail badly for a partly filled d shell, above all in the first row.", "CCSD(T)": "On restricted Hartree–Fock orbitals, in x2c-TZVPPall, plus MP2's change on going to x2c-QZVPPall with added diffuse functions. Hf to Hg instead have cc-pwCVTZ-PP and cc-pwCVQZ-PP, with core potentials. The valence is correlated, with any shells just under it, and the rest is frozen. It isn't extrapolated to a complete basis.", "thermal_terms": "An ideal gas at 1 bar, of rigid rotors with PBE0-D3(BJ)'s unscaled harmonic vibrations. The entropy of modes under about 100 cm⁻¹ is damped by Grimme's formula. Only one conformer counts, so entropies and free energies of floppy molecules are rough. All the methods share these terms, and the spin–orbit shift.", "charges_and_bond_orders": "Intrinsic charges and spin populations come from the DFT code's own form of intrinsic atomic orbitals, and bond orders are Wiberg–Mayer indices in similar orbitals.", "spin_orbit_coupling": "Its shift is that of self-consistent two-component PBE0, in a triple-zeta basis with spin–orbit core potentials on heavy atoms. A light degenerate radical has its first-order lowering instead, and a free F, Cl or Br atom has its hydride's shift plus that lowering (an atom's from the DFT code's built-in PBE atom)."}, "check_against_measurements": "This reaction counts as unchecked, as the check had too few cases like it. On 30 measured transition metals' bond enthalpies (nearly all to F, Cl or methyl, and none of them to Zr or Hf), ωB97M-V is off by a mean of 18 kJ/mol (4.8%), and passes the marks that were set beforehand.", "check_of_the_search": "Of 139 random reactions that were searched again, with 2.5 times the effort and other random starts, 0 of 263 species and 2 of 32 saddles came out over 4 kJ/mol lower. The largest fall in a barrier was 41 kJ/mol (13%). The reaction enthalpies moved by a mean of 0.1 kJ/mol (0.04%). That leaves out 1 whose repeat hadn't ended.", "products_less_reactants": {"enthalpy_at_298_K_kJ_per_mol": {"ωB97M-V": 344.1, "PBE0-D3(BJ)": 346.2, "r²SCAN-D4": 372.9, "ωB97M(2)": 362.7, "CCSD(T)": 355.9}, "agreement": "The 5 values agree on its sign. They span 29 kJ/mol, or 8% of ωB97M-V's.", "its_parts_kJ_per_mol": {"ωB97M-V electronic energy": 358.7, "spin–orbit shift": -1.0, "PBE0-D3(BJ) zero-point energy": -21.4, "heating to 298 K": 7.9}, "PBE0-D3(BJ)_entropy_at_298_K_J_per_mol_K": 174, "ωB97M-V_Gibbs_energy_at_1_bar_kJ_per_mol": {"298 K": 292, "500 K": 257, "700 K": 223}, "D3(BJ)_dispersion's_part_of_PBE0's_value_kJ_per_mol": 5.5}, "the_broken_bond_in_PBE0-D3(BJ)": {"ligand": "OH", "distances_Å": {"Mo–O": 1.904}, "bond_order": 0.89, "relaxed_force_constant_N_per_m": 337, "ligand's_intrinsic_charge_e": -0.38, "ligand's_Bader_charge_e": -0.53, "electronic_energy_to_part_the_unrelaxed_fragments_kJ_per_mol": 403, "their_relaxation_afterwards_kJ_per_mol": {"the rest": -42, "the ligand": 0}}, "ceilings_on_the_rate": {"method": "A rough ceiling, as no path was searched: the equilibrium constant, times the rate at which the two products would rejoin if every collision of hard spheres 5 Å across did so, and at most kT/h. A barrier to rejoining, a change of spin or the need to line up makes the real rate lower, perhaps by powers of ten. It's the forward rate alone, in the high-pressure limit, so a small molecule at a reactor's pressure can be far slower, and a surface far faster. The rates aren't checked against measurements, and an error of 10 kJ/mol changes one 8-fold at 300 °C. The methods share their entropies, whose error can be tenfold too, and isn't in the spread.", "200 °C": {"log10_of_the_rate_per_s": {"ωB97M-V": -18.9, "PBE0-D3(BJ)": -19.2, "r²SCAN-D4": -22.1, "ωB97M(2)": -21.0, "CCSD(T)": -20.2}, "spread_across_methods_in_powers_of_ten": 3.2, "in_ωB97M-V": {"set_by": "the products' parting", "ΔH_kJ_per_mol": 345, "log10_of_the_prefactor_of_exp(−ΔH/RT)_per_s": 19.2}}, "300 °C": {"log10_of_the_rate_per_s": {"ωB97M-V": -12.3, "PBE0-D3(BJ)": -12.5, "r²SCAN-D4": -15.0, "ωB97M(2)": -14.0, "CCSD(T)": -13.4}, "spread_across_methods_in_powers_of_ten": 2.6, "in_ωB97M-V": {"set_by": "the products' parting", "ΔH_kJ_per_mol": 345, "log10_of_the_prefactor_of_exp(−ΔH/RT)_per_s": 19.1}}, "400 °C": {"log10_of_the_rate_per_s": {"ωB97M-V": -7.7, "PBE0-D3(BJ)": -7.9, "r²SCAN-D4": -10.0, "ωB97M(2)": -9.2, "CCSD(T)": -8.6}, "spread_across_methods_in_powers_of_ten": 2.2, "in_ωB97M-V": {"set_by": "the products' parting", "ΔH_kJ_per_mol": 344, "log10_of_the_prefactor_of_exp(−ΔH/RT)_per_s": 19.0}}}, "species": [{"species": "Mo(OH)5", "name": "pentahydroxomolybdenum", "formula": "H5MoO5", "spin": "doublet", "⟨S²⟩_in_ωB97M-V": 0.754, "starts_relaxed": {"by the learned potential": 40, "by DFT, until clearly higher": 1}, "in_PBE0-D3(BJ)": {"bonds_to_the_centre": [{"ligand": "OH", "count": 4, "distances_Å": {"Mo–O": 1.9}, "bond_order": 0.9, "relaxed_force_constant_N_per_m": 351, "ligand's_intrinsic_charge_e": -0.37}, {"ligand": "OH", "count": 1, "distances_Å": {"Mo–O": 1.844}, "bond_order": 0.96, "relaxed_force_constant_N_per_m": 424, "ligand's_intrinsic_charge_e": -0.32}], "angles_degrees": {"O–Mo–O": [83, 84, 107, 108, 112, 136, 145]}, "centre's_charge_e": {"intrinsic": 1.84, "Bader": 2.62}, "centre's_intrinsic_spin_population": 0.96, "dipole_moment_D": 1.46, "highest_filled_level_eV": -6.71, "orbital_gap_eV": 4.44, "zero_point_energy_kJ_per_mol": 183.0, "entropy_at_298_K_J_per_mol_K": 392, "strongest_harmonic_infrared_bands_[cm⁻¹,km/mol]": [[552, 274], [676, 462], [848, 262], [881, 227], [3834, 336]], "atoms_Å": "Mo 0.000 0.000 0.000; O 0.353 -0.646 1.752; H 0.300 0.046 2.419; O -0.756 -1.725 -0.263; H -0.585 -2.301 0.489; O -1.362 0.528 -1.222; H -1.821 -0.225 -1.608; O 1.628 0.182 -0.846; H 1.715 0.500 -1.748; O -0.511 1.583 0.922; H -1.151 2.095 0.416"}}, {"species": "Mo(OH)4", "name": "tetrahydroxomolybdenum", "formula": "H4MoO4", "spin": "triplet", "⟨S²⟩_in_ωB97M-V": 2.007, "spins_tried": ["singlet", "triplet"], "electronic_energies_of_other_low_spins_over_this_one_kJ_per_mol": {"broken-symmetry singlet (a mixture of spins, with ⟨S²⟩ = 0.78 in ωB97M-V)": {"ωB97M-V": 25.7, "PBE0-D3(BJ)": 29.6, "r²SCAN-D4": 30.9, "ωB97M(2)": 23.5}}, "starts_relaxed": {"by the learned potential": 66, "by DFT, until clearly higher": 5}, "in_PBE0-D3(BJ)": {"bonds_to_the_centre": [{"ligand": "OH", "count": 3, "distances_Å": {"Mo–O": 1.884}, "bond_order": 0.93, "relaxed_force_constant_N_per_m": 385, "ligand's_intrinsic_charge_e": -0.39}, {"ligand": "OH", "count": 1, "distances_Å": {"Mo–O": 1.933}, "bond_order": 0.9, "relaxed_force_constant_N_per_m": 335, "ligand's_intrinsic_charge_e": -0.43}], "angles_degrees": {"O–Mo–O": [92, 101, 102, 116, 119]}, "centre's_charge_e": {"intrinsic": 1.64, "Bader": 2.27}, "centre's_intrinsic_spin_population": 1.83, "dipole_moment_D": 2.31, "highest_filled_level_eV": -5.82, "orbital_gap_eV": 4.33, "zero_point_energy_kJ_per_mol": 139.0, "entropy_at_298_K_J_per_mol_K": 383, "strongest_harmonic_infrared_bands_[cm⁻¹,km/mol]": [[418, 139], [462, 123], [690, 419], [723, 254], [3845, 120]], "atoms_Å": "Mo 0.000 0.000 0.000; O -1.526 -0.583 0.938; H -1.947 0.066 1.511; O -0.145 0.397 -1.839; H -0.266 1.305 -2.131; O -0.130 1.767 0.773; H 0.524 2.413 0.497; O 1.704 -0.550 0.593; H 2.234 0.027 1.149"}}, {"species": "OH", "name": "hydroxyl radical", "formula": "HO", "smiles": "[OH]", "spin": "doublet", "⟨S²⟩_in_ωB97M-V": 0.753}], "run_times": ["search over shapes, conformers and spins, with the learned potential OrbMol-v2, 3 runs (2 to 11 atoms): 14 to 105 s each on 4 vCPUs (AMD EPYC, Intel Xeon).", "PBE0-D3(BJ) relaxations and vibrations, in the DFT code, 3 runs (2 to 11 atoms): 5 to 1,041 s each on 4 vCPUs (AMD EPYC).", "single points in four functionals, with PBE0's charges and bond orders, in the DFT code, 4 runs (2 to 11 atoms): 8 to 137 s each on 4 vCPUs (AMD EPYC).", "PBE0 single points without and with spin–orbit coupling, in the DFT code, 3 runs (2 to 11 atoms): 4 to 68 s each on 4 vCPUs (AMD EPYC).", "CCSD(T) in a triple-zeta basis, and MP2 in a quadruple-zeta one, in the DFT code, 2 runs (9 to 11 atoms): 210 to 408 s each on 16 vCPUs (AMD EPYC).", "CCSD(T) in a triple-zeta basis, and MP2 in a quadruple-zeta one, in the DFT code (2 atoms): 3 s on 4 vCPUs (AMD EPYC).", "PBE0-D3(BJ) single points of the two unrelaxed fragments, in the DFT code (9 atoms): 9 s on 4 vCPUs (AMD EPYC)."]}